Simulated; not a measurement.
{"series": "W on Ge in rutile GeO₂", "what_changes": "the dopant's concentration, and with it the shape of its ordered array", "about": "These values are gathered from the members' own records, and the series may have further members that aren't given here. A pair of members is compared in the methods that have both. The methods disagree on it if two put it in opposite orders, each by more than any stated margin, and it's otherwise too close to tell if one is within that margin. Signs are counted likewise. A percentage is null where the mean size is within the margin. Agreement between methods doesn't show that they're right.", "quantities": [{"quantity": "free electrons for each dopant, with holes negative", "methods_and_checks": ["Plane-wave PAW calculations in VASP 6.6.1 (our patched build) of ordered supercells with the undoped lattice, on r²SCAN's structures (with rVV10 in a layered host), with no spin–orbit coupling. Our own script unfolds their bands onto the host's."], "members": [{"member": "2.08% of the Ge sites (7.5×10²⁰ cm⁻³)", "note": "Another site or form lies close, and the other methods might prefer it. In r²SCAN, TASK and LAK it has a moment. In r²SCAN its own states pin the Fermi level, so its carriers are a rough estimate, which is very sensitive to its bonds and the k-mesh. In TASK and LAK other states lie between the host's edges, so the cell's own gap is narrower.", "r²SCAN": 0.11, "TASK": 0.0, "LAK": 0.0}, {"member": "4.17% of the Ge sites (1.5×10²¹ cm⁻³)", "note": "Another site or form lies close, and the other methods might prefer it. In HSE06, r²SCAN, TASK and LAK it has a moment. In r²SCAN its own states pin the Fermi level, so its carriers are a rough estimate, which is very sensitive to its bonds and the k-mesh. In HSE06, TASK and LAK other states lie between the host's edges, so the cell's own gap is narrower.", "HSE06": 0.0, "r²SCAN": 0.04, "TASK": 0.0, "LAK": 0.0}, {"member": "6.25% of the Ge sites (2.2×10²¹ cm⁻³)", "note": "Another site or form lies close, and the other methods might prefer it. In HSE06, r²SCAN, TASK and LAK it has a moment. In r²SCAN its own states pin the Fermi level, so its carriers are a rough estimate, which is very sensitive to its bonds and the k-mesh. In HSE06, TASK and LAK other states lie between the host's edges, so the cell's own gap is narrower.", "HSE06": 0.0, "r²SCAN": 0.02, "TASK": 0.0, "LAK": 0.0}], "agreement": {"margin": 0.15, "all methods": {"on_each_member's_sign": {"agree": 0, "disagree": 0, "too_close_to_tell": 3}, "on_each_pair's_order": {"agree": 0, "disagree": 0, "too_close_to_tell": 3}}, "TASK against r²SCAN": {"on_each_member's_sign": {"agree": 0, "disagree": 0, "too_close_to_tell": 3}, "on_each_pair's_order": {"agree": 0, "disagree": 0, "too_close_to_tell": 3}, "mean_difference": -0.0567, "mean_absolute_difference_as_percent_of_the_mean_size": null, "mean_absolute_difference_in_changes_between_members_as_percent_of_their_mean_size": null}, "LAK against r²SCAN": {"on_each_member's_sign": {"agree": 0, "disagree": 0, "too_close_to_tell": 3}, "on_each_pair's_order": {"agree": 0, "disagree": 0, "too_close_to_tell": 3}, "mean_difference": -0.0567, "mean_absolute_difference_as_percent_of_the_mean_size": null, "mean_absolute_difference_in_changes_between_members_as_percent_of_their_mean_size": null}, "HSE06 against r²SCAN": {"on_each_member's_sign": {"agree": 0, "disagree": 0, "too_close_to_tell": 2}, "on_each_pair's_order": {"agree": 0, "disagree": 0, "too_close_to_tell": 1}, "mean_difference": -0.03, "mean_absolute_difference_as_percent_of_the_mean_size": null, "mean_absolute_difference_in_changes_between_members_as_percent_of_their_mean_size": null}}}, {"quantity": "the gap between the cell's own filled and empty bands, at the undoped lattice, in eV", "methods_and_checks": ["Plane-wave PAW calculations in VASP 6.6.1 (our patched build) of ordered supercells with the undoped lattice, on r²SCAN's structures (with rVV10 in a layered host), with no spin–orbit coupling. Our own script unfolds their bands onto the host's. It's over the k-points that were run, and counts the dopant's own bands. It's negative where they overlap, and isn't given where the carriers are clearly free or a band is partly filled."], "members": [{"member": "2.08% of the Ge sites (7.5×10²⁰ cm⁻³)", "note": "Another site or form lies close, and the other methods might prefer it. In r²SCAN, TASK and LAK it has a moment. In r²SCAN its own states pin the Fermi level, so its carriers are a rough estimate, which is very sensitive to its bonds and the k-mesh. In TASK and LAK other states lie between the host's edges, so the cell's own gap is narrower.", "TASK": 0.397, "LAK": 0.147}, {"member": "4.17% of the Ge sites (1.5×10²¹ cm⁻³)", "note": "Another site or form lies close, and the other methods might prefer it. In HSE06, r²SCAN, TASK and LAK it has a moment. In r²SCAN its own states pin the Fermi level, so its carriers are a rough estimate, which is very sensitive to its bonds and the k-mesh. In HSE06, TASK and LAK other states lie between the host's edges, so the cell's own gap is narrower.", "HSE06": 0.846, "TASK": 0.458, "LAK": 0.185}, {"member": "6.25% of the Ge sites (2.2×10²¹ cm⁻³)", "note": "Another site or form lies close, and the other methods might prefer it. In HSE06, r²SCAN, TASK and LAK it has a moment. In r²SCAN its own states pin the Fermi level, so its carriers are a rough estimate, which is very sensitive to its bonds and the k-mesh. In HSE06, TASK and LAK other states lie between the host's edges, so the cell's own gap is narrower.", "HSE06": 0.866, "TASK": 0.476, "LAK": 0.208}], "agreement": {"margin": 0.01, "all methods": {"on_each_member's_sign": {"agree": 3, "disagree": 0}, "on_each_pair's_order": {"agree": 3, "disagree": 0}}, "LAK against TASK": {"on_each_member's_sign": {"agree": 3, "disagree": 0}, "on_each_pair's_order": {"agree": 3, "disagree": 0}, "mean_difference": -0.264, "mean_absolute_difference_as_percent_of_the_mean_size": 59.4, "mean_absolute_difference_in_changes_between_members_as_percent_of_their_mean_size": 29.1}, "HSE06 against TASK": {"on_each_member's_sign": {"agree": 2, "disagree": 0}, "on_each_pair's_order": {"agree": 1, "disagree": 0}, "mean_difference": 0.389, "mean_absolute_difference_as_percent_of_the_mean_size": 83.3, "mean_absolute_difference_in_changes_between_members_as_percent_of_their_mean_size": 11.1}}}, {"quantity": "the change in the gap between the host's band edges, at the undoped lattice, in eV", "methods_and_checks": ["Plane-wave PAW calculations in VASP 6.6.1 (our patched build) of ordered supercells with the undoped lattice, on r²SCAN's structures (with rVV10 in a layered host), with no spin–orbit coupling. Our own script unfolds their bands onto the host's. None of these functionals has the carriers' dynamical screening, which narrows a real doped crystal's gap, and only the hybrid has part of their exchange. The gap's narrowing by carriers missed our check: for Si in β-Ga₂O₃ and Zn in GaAs, HSE06 gave only about 12% of that inferred from measurements, and the meta-GGAs about 5%. For 11 isovalent dopants in tetrahedral hosts and In₂O₃, HSE06's change of gap, with the lattice free, always had the measured sign, and a median error of 0.02 eV, or 18% (15 to 34% in the meta-GGAs). It missed our check on the differences between one host's dopants. The array's shape matters. For 147 dopants in two shapes of cell, scaled to one concentration, r²SCAN's change of gap differed by a median of 0.012 eV (28% of it), and for one in ten by over 0.04 eV, or more than its own size. The edges are the host's own, at Γ and at Γ, and each is the mean of any states that the dopant splits, at one k-point of the cell. Its own states, a split-off one or another valley may lie further into the gap."], "members": [{"member": "2.08% of the Ge sites (7.5×10²⁰ cm⁻³)", "note": "Another site or form lies close, and the other methods might prefer it. In r²SCAN, TASK and LAK it has a moment. In r²SCAN its own states pin the Fermi level, so its carriers are a rough estimate, which is very sensitive to its bonds and the k-mesh. In TASK and LAK other states lie between the host's edges, so the cell's own gap is narrower.", "r²SCAN": 0.101, "TASK": 0.099, "LAK": 0.1}, {"member": "4.17% of the Ge sites (1.5×10²¹ cm⁻³)", "note": "Another site or form lies close, and the other methods might prefer it. In HSE06, r²SCAN, TASK and LAK it has a moment. In r²SCAN its own states pin the Fermi level, so its carriers are a rough estimate, which is very sensitive to its bonds and the k-mesh. In HSE06, TASK and LAK other states lie between the host's edges, so the cell's own gap is narrower.", "HSE06": 0.197, "r²SCAN": 0.203, "TASK": 0.196, "LAK": 0.202}, {"member": "6.25% of the Ge sites (2.2×10²¹ cm⁻³)", "note": "Another site or form lies close, and the other methods might prefer it. In HSE06, r²SCAN, TASK and LAK it has a moment. In r²SCAN its own states pin the Fermi level, so its carriers are a rough estimate, which is very sensitive to its bonds and the k-mesh. In HSE06, TASK and LAK other states lie between the host's edges, so the cell's own gap is narrower.", "HSE06": 0.285, "r²SCAN": 0.294, "TASK": 0.29, "LAK": 0.293}], "agreement": {"margin": 0.01, "all methods": {"on_each_member's_sign": {"agree": 3, "disagree": 0}, "on_each_pair's_order": {"agree": 3, "disagree": 0}}, "TASK against r²SCAN": {"on_each_member's_sign": {"agree": 3, "disagree": 0}, "on_each_pair's_order": {"agree": 3, "disagree": 0}, "mean_difference": -0.00433, "mean_absolute_difference_as_percent_of_the_mean_size": 2.2, "mean_absolute_difference_in_changes_between_members_as_percent_of_their_mean_size": 2.6}, "LAK against r²SCAN": {"on_each_member's_sign": {"agree": 3, "disagree": 0}, "on_each_pair's_order": {"agree": 3, "disagree": 0}, "mean_difference": -0.001, "mean_absolute_difference_as_percent_of_the_mean_size": 0.5, "mean_absolute_difference_in_changes_between_members_as_percent_of_their_mean_size": 0.0}, "HSE06 against r²SCAN": {"on_each_member's_sign": {"agree": 2, "disagree": 0}, "on_each_pair's_order": {"agree": 1, "disagree": 0}, "mean_difference": -0.0075, "mean_absolute_difference_as_percent_of_the_mean_size": 3.0, "mean_absolute_difference_in_changes_between_members_as_percent_of_their_mean_size": 3.3}}}, {"quantity": "the change in the gap once the lattice is free, in eV", "methods_and_checks": ["Plane-wave PAW calculations in VASP 6.6.1 (our patched build) of ordered supercells with the undoped lattice, on r²SCAN's structures (with rVV10 in a layered host), with no spin–orbit coupling. Our own script unfolds their bands onto the host's. None of these functionals has the carriers' dynamical screening, which narrows a real doped crystal's gap, and only the hybrid has part of their exchange. The gap's narrowing by carriers missed our check: for Si in β-Ga₂O₃ and Zn in GaAs, HSE06 gave only about 12% of that inferred from measurements, and the meta-GGAs about 5%. For 11 isovalent dopants in tetrahedral hosts and In₂O₃, HSE06's change of gap, with the lattice free, always had the measured sign, and a median error of 0.02 eV, or 18% (15 to 34% in the meta-GGAs). It missed our check on the differences between one host's dopants. The array's shape matters. For 147 dopants in two shapes of cell, scaled to one concentration, r²SCAN's change of gap differed by a median of 0.012 eV (28% of it), and for one in ten by over 0.04 eV, or more than its own size. The edges are the host's own, at Γ and at Γ, and each is the mean of any states that the dopant splits, at one k-point of the cell. Its own states, a split-off one or another valley may lie further into the gap. To that is added the undoped host's change of gap, in r²SCAN, under the strain that would free the doped cell."], "members": [{"member": "2.08% of the Ge sites (7.5×10²⁰ cm⁻³)", "note": "Another site or form lies close, and the other methods might prefer it. In r²SCAN, TASK and LAK it has a moment. In r²SCAN its own states pin the Fermi level, so its carriers are a rough estimate, which is very sensitive to its bonds and the k-mesh. In TASK and LAK other states lie between the host's edges, so the cell's own gap is narrower.", "r²SCAN": 0.011, "TASK": 0.009, "LAK": 0.01}, {"member": "4.17% of the Ge sites (1.5×10²¹ cm⁻³)", "note": "Another site or form lies close, and the other methods might prefer it. In HSE06, r²SCAN, TASK and LAK it has a moment. In r²SCAN its own states pin the Fermi level, so its carriers are a rough estimate, which is very sensitive to its bonds and the k-mesh. In HSE06, TASK and LAK other states lie between the host's edges, so the cell's own gap is narrower.", "HSE06": 0.017, "r²SCAN": 0.022, "TASK": 0.016, "LAK": 0.021}, {"member": "6.25% of the Ge sites (2.2×10²¹ cm⁻³)", "note": "Another site or form lies close, and the other methods might prefer it. In HSE06, r²SCAN, TASK and LAK it has a moment. In r²SCAN its own states pin the Fermi level, so its carriers are a rough estimate, which is very sensitive to its bonds and the k-mesh. In HSE06, TASK and LAK other states lie between the host's edges, so the cell's own gap is narrower.", "HSE06": 0.016, "r²SCAN": 0.025, "TASK": 0.021, "LAK": 0.023}], "agreement": {"margin": 0.01, "all methods": {"on_each_member's_sign": {"agree": 2, "disagree": 0, "too_close_to_tell": 1}, "on_each_pair's_order": {"agree": 1, "disagree": 0, "too_close_to_tell": 2}}, "TASK against r²SCAN": {"on_each_member's_sign": {"agree": 2, "disagree": 0, "too_close_to_tell": 1}, "on_each_pair's_order": {"agree": 1, "disagree": 0, "too_close_to_tell": 2}, "mean_difference": -0.004, "mean_absolute_difference_as_percent_of_the_mean_size": 20.7, "mean_absolute_difference_in_changes_between_members_as_percent_of_their_mean_size": null}, "LAK against r²SCAN": {"on_each_member's_sign": {"agree": 2, "disagree": 0, "too_close_to_tell": 1}, "on_each_pair's_order": {"agree": 2, "disagree": 0, "too_close_to_tell": 1}, "mean_difference": -0.00133, "mean_absolute_difference_as_percent_of_the_mean_size": 6.9, "mean_absolute_difference_in_changes_between_members_as_percent_of_their_mean_size": null}, "HSE06 against r²SCAN": {"on_each_member's_sign": {"agree": 2, "disagree": 0}, "on_each_pair's_order": {"agree": 0, "disagree": 0, "too_close_to_tell": 1}, "mean_difference": -0.007, "mean_absolute_difference_as_percent_of_the_mean_size": 29.8, "mean_absolute_difference_in_changes_between_members_as_percent_of_their_mean_size": null}}}, {"quantity": "the Fermi level's depth into the conduction band, in eV", "methods_and_checks": ["Plane-wave PAW calculations in VASP 6.6.1 (our patched build) of ordered supercells with the undoped lattice, on r²SCAN's structures (with rVV10 in a layered host), with no spin–orbit coupling. Our own script unfolds their bands onto the host's. The rise of the absorption edge, or of the Fermi level over the valence edge, missed our check: for 10 donors in oxides and GaN, HSE06's was always above the measured one, by a median of 0.24 eV, or 82%, and the meta-GGAs' by 0.23 to 0.29 eV. It had the right order in 39 of the 41 pairs of one lab's samples that differ by over 0.05 eV. Between two shapes of cell, for 120 donors and acceptors in r²SCAN, the dopant's effect on the Fermi level differed by a median of 0.006 eV (2% of its depth), and for one in ten by over 0.04 eV (9%). Its effect on the mass differed by under 4% of the mass for nine in ten."], "members": [{"member": "2.08% of the Ge sites (7.5×10²⁰ cm⁻³)", "note": "Another site or form lies close, and the other methods might prefer it. In r²SCAN, TASK and LAK it has a moment. In r²SCAN its own states pin the Fermi level, so its carriers are a rough estimate, which is very sensitive to its bonds and the k-mesh. In TASK and LAK other states lie between the host's edges, so the cell's own gap is narrower.", "r²SCAN": 0.238}, {"member": "4.17% of the Ge sites (1.5×10²¹ cm⁻³)", "note": "Another site or form lies close, and the other methods might prefer it. In HSE06, r²SCAN, TASK and LAK it has a moment. In r²SCAN its own states pin the Fermi level, so its carriers are a rough estimate, which is very sensitive to its bonds and the k-mesh. In HSE06, TASK and LAK other states lie between the host's edges, so the cell's own gap is narrower.", "r²SCAN": 0.201}, {"member": "6.25% of the Ge sites (2.2×10²¹ cm⁻³)", "note": "Another site or form lies close, and the other methods might prefer it. In HSE06, r²SCAN, TASK and LAK it has a moment. In r²SCAN its own states pin the Fermi level, so its carriers are a rough estimate, which is very sensitive to its bonds and the k-mesh. In HSE06, TASK and LAK other states lie between the host's edges, so the cell's own gap is narrower.", "r²SCAN": 0.167}]}, {"quantity": "the rise of the vertical absorption edge with electrons, at the undoped lattice, in eV", "methods_and_checks": ["Plane-wave PAW calculations in VASP 6.6.1 (our patched build) of ordered supercells with the undoped lattice, on r²SCAN's structures (with rVV10 in a layered host), with no spin–orbit coupling. Our own script unfolds their bands onto the host's. None of these functionals has the carriers' dynamical screening, which narrows a real doped crystal's gap, and only the hybrid has part of their exchange. The rise of the absorption edge, or of the Fermi level over the valence edge, missed our check: for 10 donors in oxides and GaN, HSE06's was always above the measured one, by a median of 0.24 eV, or 82%, and the meta-GGAs' by 0.23 to 0.29 eV. It had the right order in 39 of the 41 pairs of one lab's samples that differ by over 0.05 eV."], "members": [{"member": "2.08% of the Ge sites (7.5×10²⁰ cm⁻³)", "note": "Another site or form lies close, and the other methods might prefer it. In r²SCAN, TASK and LAK it has a moment. In r²SCAN its own states pin the Fermi level, so its carriers are a rough estimate, which is very sensitive to its bonds and the k-mesh. In TASK and LAK other states lie between the host's edges, so the cell's own gap is narrower.", "r²SCAN": 0.37}, {"member": "4.17% of the Ge sites (1.5×10²¹ cm⁻³)", "note": "Another site or form lies close, and the other methods might prefer it. In HSE06, r²SCAN, TASK and LAK it has a moment. In r²SCAN its own states pin the Fermi level, so its carriers are a rough estimate, which is very sensitive to its bonds and the k-mesh. In HSE06, TASK and LAK other states lie between the host's edges, so the cell's own gap is narrower.", "r²SCAN": 0.425}, {"member": "6.25% of the Ge sites (2.2×10²¹ cm⁻³)", "note": "Another site or form lies close, and the other methods might prefer it. In HSE06, r²SCAN, TASK and LAK it has a moment. In r²SCAN its own states pin the Fermi level, so its carriers are a rough estimate, which is very sensitive to its bonds and the k-mesh. In HSE06, TASK and LAK other states lie between the host's edges, so the cell's own gap is narrower.", "r²SCAN": 0.473}]}, {"quantity": "the lattice's mean linear strain over the dopants' density, in Å³", "methods_and_checks": ["r²SCAN in VASP 6.6.1 (our patched build): the stress of an ordered supercell, relaxed at the undoped lattice, over the host's stiffness. Against measured lattices, for 17 dopants in Si, Ge, diamond, GaAs, GaSb and two oxides, the median error in the strain over the dopants' density was 0.25 Å³, or 9%, with every sign right, which passed our check. In those oxides, Nb's in SrTiO₃ was 1% too large, and Sn's in In₂O₃ 37% too small. It has no layered host. "], "members": [{"member": "2.08% of the Ge sites (7.5×10²⁰ cm⁻³)", "note": "Another site or form lies close, and the other methods might prefer it. In r²SCAN, TASK and LAK it has a moment. In r²SCAN its own states pin the Fermi level, so its carriers are a rough estimate, which is very sensitive to its bonds and the k-mesh. In TASK and LAK other states lie between the host's edges, so the cell's own gap is narrower.", "r²SCAN": 2.67}, {"member": "4.17% of the Ge sites (1.5×10²¹ cm⁻³)", "note": "Another site or form lies close, and the other methods might prefer it. In HSE06, r²SCAN, TASK and LAK it has a moment. In r²SCAN its own states pin the Fermi level, so its carriers are a rough estimate, which is very sensitive to its bonds and the k-mesh. In HSE06, TASK and LAK other states lie between the host's edges, so the cell's own gap is narrower.", "r²SCAN": 2.67}, {"member": "6.25% of the Ge sites (2.2×10²¹ cm⁻³)", "note": "Another site or form lies close, and the other methods might prefer it. In HSE06, r²SCAN, TASK and LAK it has a moment. In r²SCAN its own states pin the Fermi level, so its carriers are a rough estimate, which is very sensitive to its bonds and the k-mesh. In HSE06, TASK and LAK other states lie between the host's edges, so the cell's own gap is narrower.", "r²SCAN": 2.65}]}]}